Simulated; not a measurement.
{"conductor": "ScAl (CsCl type)", "space_group": "Pm-3m (221)", "shape": "a free-standing (111) film with both faces ending in Al", "atoms_in_the_bare_cut's_repeat": "Al16Sc15", "nominal_thickness_nm_at_r²SCAN's_lattice": 3.02, "series": ["The (111) films of ScAl (CsCl type) with both faces ending in Al", "Conductors' bare films of about 3 nm in thickness"], "about": "The ballistic conductance counts the channels that are open along the current, with the atoms at rest. It's the most that this perfect periodic structure could pass, with ideal contacts, and isn't a resistivity: a real line conducts far less once it's longer than a mean free path, and roughness can scatter its surface's states most.", "method": "Plane-wave PAW DFT in VASP, in r²SCAN, PBEsol and RPBE, at 450 eV, with the datasets Al and Sc_sv, about 15 Å of vacuum and no dipole correction. The structure is r²SCAN's, and in PBEsol and RPBE it's scaled evenly to that method's own bulk volume, without being relaxed again. The self-consistent run, which gives the work function, has a Gaussian smearing of 0.06 eV, and k-points that span 60 Å or more. In its fixed potential we took the bands and their slopes at 44 k-points in r²SCAN. Our own script then continued each level linearly across its cell of that mesh, found the chemical potential at 300 K, and averaged the number of open channels over the electrons' energies. The bulk's values are calculated likewise, along the same direction. The nominal thickness is that of a layer that holds the conductor's atoms at the bulk's mean volume for an atom. The excess energy is at 0 K, over as much of the bulk crystal as its atoms make, with the rest as Al metal. That is a lower bound, as the conductor may form a richer compound before it can stand beside that element. 1 fΩ m² is 10⁻¹⁵ Ω m², and one quantum is 77.5 µS.", "structure_found_by": "It's a flat cut through the crystal. It keeps r²SCAN's bulk lattice along its plane, in the shortest repeat. PBEsol relaxed all its atoms, both as cut and from a shaken start with no symmetry. The shaken one ended no lower, to within 9 meV, so r²SCAN then relaxed the other. Longer repeats and other packings weren't searched, so it needn't be the lowest form, and a real film might reconstruct or break up. r²SCAN's relaxation has 0.1 eV of smearing, and k-points that span 40 Å or more. With those it also tried a start with parallel moments and one with mixed signs. No moment of 0.1 μB stayed that lowers the cell by 3 meV, so the final runs start with no spin.", "tests": "Our sums gave free electrons' exact conductance within 1% in one, two and three dimensions, but they can miscount at a node or a small gap, usually upwards, unless the mesh there is very fine. Several metals' bulk conductances are within about 1% of those that a second code, our DFT code, gave by another method, and CoSi's and CuAl2's within 3%. A finer mesh moved most tested bulks' by at most about 1%. In seven films, of Cu, Ru, Mo, NiAl, MoP, CoSi and NbAs, a cutoff of 600 eV, 5 Å more vacuum, denser k-points or a finer mesh for the bands moved r²SCAN's conductance by at most 1.1%, its excess energy by 0.4% and its work function by 0.03 eV (0.7%). ", "lab_check": "The conductance hasn't been checked against measurements. The work functions missed our check, on 24 clean faces of ten elements, in films of 1.5 nm or more, against Derry, Kern and Worth's recommended values (as arXiv:1902.07811 quotes them). On average r²SCAN's were 0.28 eV (5.9%) off, PBEsol's 0.20 eV (4.2%) and RPBE's 0.41 eV (8.7%), mostly too low, where our mark was 5%. Their changes between faces were 38 to 43% off, against a mark of 35%, though about 89% had the right sign.", "results": {"r²SCAN": {"ballistic_conductance_along": {"[10-1]": {"in_quanta_of_2e2_over_h_per_nm_of_width": 9.45, "per_area_of_the_cross_section_per_fOhm_m2": 0.243, "the_bulk's_per_fOhm_m2": 0.387, "over_the_bulk's": 0.627, "quanta_with_the_chemical_potential_shifted_by_eV": {"-0.2": 10.2, "-0.1": 9.66, "+0.1": 10.4, "+0.2": 11.3}}, "[1-21]": {"in_quanta_of_2e2_over_h_per_nm_of_width": 9.3, "per_area_of_the_cross_section_per_fOhm_m2": 0.239, "the_bulk's_per_fOhm_m2": 0.382, "over_the_bulk's": 0.624, "quanta_with_the_chemical_potential_shifted_by_eV": {"-0.2": 9.93, "-0.1": 9.47, "+0.1": 10.4, "+0.2": 11.3}}}, "density_of_states_at_the_chemical_potential_per_eV_and_atom_of_the_conductor": 0.396, "the_bulk's_density_of_states": 0.358, "work_function_eV": 4.6, "excess_energy_eV_per_atom": 0.125, "excess_energy_per_nominal_surface_J_m2": 1.58}, "PBEsol": {"lengths_scaled_by": 0.992, "ballistic_conductance_along": {"[10-1]": {"in_quanta_of_2e2_over_h_per_nm_of_width": 9.49, "per_area_of_the_cross_section_per_fOhm_m2": 0.246, "the_bulk's_per_fOhm_m2": 0.381, "over_the_bulk's": 0.644, "quanta_with_the_chemical_potential_shifted_by_eV": {"-0.2": 10.8, "-0.1": 10.0, "+0.1": 10.7, "+0.2": 11.2}}, "[1-21]": {"in_quanta_of_2e2_over_h_per_nm_of_width": 9.31, "per_area_of_the_cross_section_per_fOhm_m2": 0.241, "the_bulk's_per_fOhm_m2": 0.377, "over_the_bulk's": 0.638, "quanta_with_the_chemical_potential_shifted_by_eV": {"-0.2": 10.5, "-0.1": 9.76, "+0.1": 10.7, "+0.2": 11.1}}}, "density_of_states_at_the_chemical_potential_per_eV_and_atom_of_the_conductor": 0.431, "the_bulk's_density_of_states": 0.38, "work_function_eV": 4.54, "excess_energy_eV_per_atom": 0.128, "excess_energy_per_nominal_surface_J_m2": 1.64}, "RPBE": {"lengths_scaled_by": 1.011, "ballistic_conductance_along": {"[10-1]": {"in_quanta_of_2e2_over_h_per_nm_of_width": 9.76, "per_area_of_the_cross_section_per_fOhm_m2": 0.248, "the_bulk's_per_fOhm_m2": 0.388, "over_the_bulk's": 0.639, "quanta_with_the_chemical_potential_shifted_by_eV": {"-0.2": 10.5, "-0.1": 9.89, "+0.1": 10.8, "+0.2": 12.2}}, "[1-21]": {"in_quanta_of_2e2_over_h_per_nm_of_width": 9.62, "per_area_of_the_cross_section_per_fOhm_m2": 0.244, "the_bulk's_per_fOhm_m2": 0.384, "over_the_bulk's": 0.637, "quanta_with_the_chemical_potential_shifted_by_eV": {"-0.2": 10.2, "-0.1": 9.7, "+0.1": 10.8, "+0.2": 12.1}}}, "density_of_states_at_the_chemical_potential_per_eV_and_atom_of_the_conductor": 0.471, "the_bulk's_density_of_states": 0.407, "work_function_eV": 4.39, "excess_energy_eV_per_atom": 0.109, "excess_energy_per_nominal_surface_J_m2": 1.34}}, "agreement_on_the_conductance_per_area": {"[10-1]": {"range_across_methods_as_percent_of_their_mean": 2, "it_is": "below the bulk's in every method"}, "[1-21]": {"range_across_methods_as_percent_of_their_mean": 2, "it_is": "below the bulk's in every method"}}, "inside_the_film": {"about": "In r²SCAN. The shares of the conductance along [10-1] weigh each state by its projections on the atoms' spheres, which favour d orbitals.", "layers": 31, "spacings_of_the_top_layers_in_the_bulk_and_here_A": [[0.974, 0.774], [0.974, 0.908], [0.974, 1.107]], "percent_of_the_conductance_by_layer_from_the_top": [["Al", 1.4], ["Sc", 5.0], ["Al", 0.3], ["Sc", 4.9], ["Al", 0.6], ["Sc", 5.3], ["Al", 0.4], ["Sc", 6.0], ["Al", 0.4], ["Sc", 7.0], ["Al", 0.6], ["Sc", 7.0], ["Al", 0.6], ["Sc", 6.7], ["Al", 0.6], ["Sc", 6.4], ["Al", 0.6], ["Sc", 6.7], ["Al", 0.6], ["Sc", 7.0], ["Al", 0.6], ["Sc", 7.0], ["Al", 0.4], ["Sc", 6.0], ["Al", 0.4], ["Sc", 5.3], ["Al", 0.6], ["Sc", 4.9], ["Al", 0.3], ["Sc", 5.0], ["Al", 1.4]], "surface_states": {"about": "States with over three quarters of their weight within 5 Å of the outermost atoms. We haven't tested which of them are topological.", "percent_of_the_conductance": 12, "percent_of_the_atoms_that_lie_there": 39}}, "structure_in_r²SCAN": {"repeat_A": [[4.7708, 0.0, 0.0], [2.3854, 4.1317, 0.0]], "currents'_directions": {"[10-1]": [1.0, 0.0, 0.0], "[1-21]": [0.0, -1.0, 0.0]}, "atoms_A": [["Al", 0.0, 0.0, 7.64], ["Sc", 2.385, 1.377, 8.413], ["Al", 4.771, 2.754, 9.321], ["Sc", 0.0, 0.0, 10.428], ["Al", 2.385, 1.377, 11.377], ["Sc", 4.771, 2.754, 12.348], ["Al", 0.0, 0.0, 13.327], ["Sc", 2.385, 1.377, 14.305], ["Al", 4.771, 2.754, 15.279], ["Sc", 0.0, 0.0, 16.252], ["Al", 2.385, 1.377, 17.221], ["Sc", 4.771, 2.754, 18.2], ["Al", 0.0, 0.0, 19.178], ["Sc", 2.385, 1.377, 20.146], ["Al", 4.771, 2.754, 21.125], ["Sc", 0.0, 0.0, 22.1], ["Al", 2.385, 1.377, 23.075], ["Sc", 4.771, 2.754, 24.054], ["Al", 0.0, 0.0, 25.022], ["Sc", 2.385, 1.377, 26.0], ["Al", 4.771, 2.754, 26.979], ["Sc", 0.0, 0.0, 27.948], ["Al", 2.385, 1.377, 28.921], ["Sc", 4.771, 2.754, 29.895], ["Al", 0.0, 0.0, 30.873], ["Sc", 2.385, 1.377, 31.852], ["Al", 4.771, 2.754, 32.823], ["Sc", 0.0, 0.0, 33.772], ["Al", 2.385, 1.377, 34.879], ["Sc", 4.771, 2.754, 35.787], ["Al", 0.0, 0.0, 36.56]]}, "run_times": ["r²SCAN relaxation of a bulk crystal, in VASP, 4 runs (1 to 2 atoms): 12 to 28 s each on 16 vCPUs (AMD EPYC, Intel Xeon).", "r²SCAN bands of a bulk crystal, in VASP (2 atoms): 175 s on 16 vCPUs (Intel Xeon).", "PBEsol relaxation of a bulk crystal, in VASP, 4 runs (1 to 2 atoms): 6 to 12 s each on 16 vCPUs (AMD EPYC, Intel Xeon).", "PBEsol bands of a bulk crystal, in VASP (2 atoms): 83 s on 16 vCPUs (AMD EPYC).", "RPBE relaxation of a bulk crystal, in VASP, 4 runs (1 to 2 atoms): 6 to 14 s each on 16 vCPUs (AMD EPYC, Intel Xeon).", "RPBE bands of a bulk crystal, in VASP (2 atoms): 83 s on 16 vCPUs (Intel Xeon).", "PBEsol relaxation of a film, in VASP, 2 runs (31 atoms): 773 to 4,137 s each on 32 vCPUs (AMD EPYC).", "r²SCAN relaxation of a film, in VASP (31 atoms): 3,191 s on 32 vCPUs (AMD EPYC).", "r²SCAN single point of a film, in VASP, 2 runs (31 atoms): 2,886 to 3,382 s each on 32 vCPUs (AMD EPYC).", "r²SCAN bands of a film, in VASP (31 atoms): 3,783 s on 32 vCPUs (AMD EPYC).", "r²SCAN single point of a bulk crystal, in VASP, 2 runs (1 to 2 atoms): 20 to 54 s each on 16 vCPUs (AMD EPYC).", "PBEsol bands of a film, in VASP (31 atoms): 1,527 s on 32 vCPUs (AMD EPYC).", "PBEsol single point of a bulk crystal, in VASP, 2 runs (1 to 2 atoms): 5 to 31 s each on 16 vCPUs (AMD EPYC).", "RPBE bands of a film, in VASP (31 atoms): 1,401 s on 32 vCPUs (Intel Xeon).", "RPBE single point of a bulk crystal, in VASP, 2 runs (1 to 2 atoms): 18 to 37 s each on 16 vCPUs (AMD EPYC, Intel Xeon)."]}